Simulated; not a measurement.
{"formula": "TiCoIrZn", "space_group": "F-43m", "property": "Bader charges", "method": {"name": "r²SCAN, with Bader's analysis of the density", "program": "our DFT code", "known_error": "In our tests on over 100 crystals, our DFT code's and VASP's mean charges of an element differed by 0.01 e in the median, and by about 0.3 e at most, in perchlorates, where our DFT code's match a calculation with all the electrons."}, "notes": ["A Bader charge is not an oxidation state: in a salt it's usually smaller, and in an alloy it also counts how the atoms share the space.", "Our own script averages the atoms' charges, and gives any maximum of the density on a bond between two like atoms of a non-metal or metalloid to those atoms.", "Electrons between the atoms, as in an electride, count as an atom's unless the density has a maximum there.", "The values leave out spin–orbit coupling.", "The remaining notes are on the crystal's structure and ground state.", "r²SCAN can give a metal moments that are too large, or that the real one lacks, and can choose the wrong order."], "caution": "The crystal's structure or ground state is in some doubt; see the notes after the results.", "values": {"mean_charges_e": {"Ti": 1.51, "Co": -0.23, "Ir": -1.56, "Zn": 0.28}, "mean_basin_volumes_Å3": {"Ti": 8.8, "Co": 12.8, "Ir": 20.6, "Zn": 10.9}}, "structure": {"cell": {"a": 5.968}, "sites": [["Ti", "4a", 0, 0, 0], ["Co", "4c", 0.25, 0.25, 0.25], ["Ir", "4d", 0.75, 0.75, 0.75], ["Zn", "4b", 0.5, 0.5, 0.5]], "relaxed_in": "r²SCAN", "starting_structure": "a calculated one from the Open Quantum Materials Database"}, "ground_state": {"method": "r²SCAN", "program": "our DFT code", "energy_above_hull_meV_per_atom": 0, "magnetic_order": "antiferromagnetic"}, "notes_on_the_results": {"notes": ["The remaining notes are on the crystal's structure and ground state.", "In its magnetic order, a distortion strains the crystal by up to 0.7%, which is averaged out in the structure that is given."]}, "run_times": {"this_property": ["Our DFT code, r²SCAN single point with Bader charges (16 atoms, 1,024 k-points, spin-polarised): 2.6 min on 16 vCPUs (AMD EPYC)."]}}